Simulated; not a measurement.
{"formula": "C5H10ClN3", "space_group": "P2_1/c", "property": "Bader charges", "method": {"name": "r²SCAN+rVV10, with Bader's analysis of the density", "program": "our DFT code", "known_error": "In our tests on over 100 crystals, our DFT code's and VASP's mean charges of an element differed by 0.01 e in the median, and by about 0.3 e at most, in perchlorates, where our DFT code's match a calculation with all the electrons."}, "notes": ["Sites are numbered by element in the order of the structure's list, and are given only where an element's atoms differ by 0.05 e or more.", "A Bader charge is not an oxidation state: in a salt it's usually smaller, and in an alloy it also counts how the atoms share the space.", "Our own script averages the atoms' charges, and gives any maximum of the density on a bond between two like atoms of a non-metal or metalloid to those atoms.", "The remaining notes are on the crystal's structure and ground state.", "In a crystal of molecules, the gap in r²SCAN+rVV10 was typically 35 to 45% narrower than by G₀W₀ in our tests."], "structure": {"cell": {"a": 4.503, "b": 9.112, "c": 17.648, "beta": 104.69}, "sites": [["C", "4e", 0.0627, 0.0507, 0.359], ["C", "4e", 0.1022, 0.2277, 0.4682], ["C", "4e", 0.11, 0.6303, 0.0921], ["C", "4e", 0.1179, 0.0932, 0.2892], ["C", "4e", 0.3438, 0.6175, 0.8258], ["H", "4e", 0.0445, 0.1877, 0.2526], ["H", "4e", 0.0795, 0.129, 0.0574], ["H", "4e", 0.1487, 0.7222, 0.9464], ["H", "4e", 0.2033, 0.1868, 0.9393], ["H", "4e", 0.226, 0.5515, 0.0626], ["H", "4e", 0.2463, 0.6369, 0.5135], ["H", "4e", 0.2873, 0.1641, 0.506], ["H", "4e", 0.2884, 0.6988, 0.1292], ["H", "4e", 0.373, 0.5159, 0.7193], ["H", "4e", 0.4736, 0.7169, 0.8249], ["N", "4e", 0.0686, 0.6993, 0.4805], ["N", "4e", 0.2061, 0.5819, 0.8814], ["N", "4e", 0.2954, 0.5147, 0.7693], ["Cl", "4e", 0.4946, 0.0122, 0.1112]], "relaxed_in": "r²SCAN+rVV10", "starting_structure": "a measured one from the Crystallography Open Database"}, "values": {"mean_charges_e": {"C": 0.44, "H": 0.24, "N": -1.28, "Cl": -0.77}, "charges_of_unlike_sites_e": {"C1": 0.44, "C2": 0.29, "C3": 0.04, "C4": 0.38, "C5": 1.05, "H1": 0.1, "H2": 0.48, "H3": 0.52, "H4": 0.09, "H5": 0.03, "H6": 0.47, "H7": 0.04, "H8": 0.04, "H9": 0.51, "H10": 0.13, "N1": -1.17, "N2": -1.3, "N3": -1.36}, "mean_basin_volumes_Å3": {"C": 9.0, "H": 4.9, "N": 14.6, "Cl": 35.1}}, "ground_state": {"method": "r²SCAN+rVV10", "program": "our DFT code", "energy_above_hull_meV_per_atom": 127, "magnetic_order": "none"}, "run_times": {"this_property": ["Our DFT code, r²SCAN+rVV10 single point with Bader charges (76 atoms, 56 k-points): 39 s on 16 vCPUs (AMD EPYC)."]}}